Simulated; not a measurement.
{"formula": "LiThBr5", "space_group": "C2/c", "property": "band gap", "method": {"name": "HSE06, without phonons or spin–orbit coupling, but for the values that name the coupling", "program": "dft"}, "notes": ["HSE06's band edges were sought on its k-mesh, at points where the ground state's bands lie at or near their edges, and where its own levels pointed to a narrower gap. So a place that symmetry doesn't fix is usually taken from those bands, and is only rough.", "The change that spin–orbit coupling makes to the gap is from HSE06 made self-consistent with it.", "Coordinates of k are in the reciprocal axes of the conventional cell."], "structure": {"cell": {"a": 10.917, "b": 9.555, "c": 10.865, "beta": 117.92}, "sites": [["Li", "4e", 0, 0.1465, 0.25], ["Th", "4c", 0.25, 0.25, 0], ["Br", "4e", 0, 0.6684, 0.25], ["Br", "8f", 0.1178, 0.3165, 0.16], ["Br", "8f", 0.1676, 0.0316, 0.4749]], "relaxed_in": "r²SCAN+rVV10", "starting_structure": "a calculated one from the Alexandria database"}, "values": {"band_gap_eV": 4.93, "gap_type": "indirect, but nearly direct", "valence_top_at": "near k = (0.28, 0.01, −0.26)", "conduction_bottom_at": "zone-boundary point k = (0.5, 0.5, −0.5)", "least_direct_gap_eV": 4.94, "least_direct_gap_at": "zone-boundary point k = (0.5, 0.5, −0.5)", "band_gap_with_spin_orbit_eV": 4.84, "least_direct_gap_with_spin_orbit_eV": 4.85}, "ground_state": {"method": "r²SCAN+rVV10", "program": "dft", "energy_above_hull_meV_per_atom": 99, "band_gap_eV": 4.15, "band_gap_with_spin_orbit_eV": 4.0, "magnetic_order": "none"}, "notes_on_the_results": {"on_the_method": {"known_error": "In our tests on ten ionic halides to which it gave 4 to 6 eV, HSE06 was 1.1 to 2.6 eV narrower than the measured band gap."}}, "run_times": {"this_property": ["HSE06 single point with band energies, 2 runs (14 atoms): 16 s (9 k-points, bands at 4 k-points) and 27 s (12 k-points, bands at 5 k-points) on 16 vCPUs (Intel Xeon).", "HSE06+SOC single point with band energies (14 atoms, 9 k-points, bands at 4 k-points): 4.8 min on 16 vCPUs (Intel Xeon).", "Together these used 88 vCPU-minutes."]}}